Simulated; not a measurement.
{"formula": "CuPtF6", "space_group": "Cc", "property": "magnetic ground state among collinear orders", "method": {"name": "r²SCAN+U (U = 3 eV on Cu)", "program": "dft", "known_error": "It can choose the wrong order, or give one to a crystal that really has none, and on three antiferromagnets of divalent Cu in our tests, r²SCAN with a U made the strongest coupling 1.3 to 1.9 times the measured one. Its competing phases and elements may have used any of our builds. Put on one zero, their energies agreed within 0.13 meV per atom in nine of ten, but about one magnetic run in fifty ended in another state."}, "notes": ["The moments are spins alone, and a site's is that within a sphere whose radius is about 0.4 of its atom's shortest bond.", "A label such as F1 counts that element's sites, in the structure's order.", "The values with spin–orbit coupling rest on a further run, with no atom moved and the spins started along c. All the others leave it out.", "In our tests on five chlorides and bromides, the gap in r²SCAN with a U was up to 1.5 eV too narrow. We have tested no fluoride, whose gap may be several eV too narrow.", "With spin–orbit coupling a gap in r²SCAN+U is usually too narrow, so it needn't be nearer the real one than the gap without.", "Where Cu is beyond divalent, the gap and the moments can be false: r²SCAN with a U gave both to LaCuO₃, whose films are paramagnetic metals (Wang et al., arXiv:2504.07369, 2025).", "With a U, an order of the d orbitals can distort a crystal far more than it really does."], "caution": "Some of these results are doubtful; see the notes after them.", "values": {"magnetic_order": "ferromagnetic", "kind_of_order_is_decided_in_this_method": true, "net_moment_μB_per_formula_unit": 1.0, "magnetisation_T": 0.12, "site_moments_μB": {"Cu": 0.81, "F1": 0.04, "F4": 0.04}, "with_spin_orbit": {"sizes_of_spin_moments_μB": {"Cu": 0.81}, "net_spin_moment_μB_per_formula_unit": 0.99}, "without_it_on_the_same_k_points": {"sizes_of_spin_moments_μB": {"Cu": 0.81}, "net_spin_moment_μB_per_formula_unit": 1.0}, "list_of_orders": [{"order": "parallel spins", "energy_meV_per_magnetic_atom": 0}, {"order": "spins opposed in 2/3 of the Cu–Cu pairs at 4.88 Å, half at 5.40 Å and 3/4 at 5.45 Å", "energy_meV_per_magnetic_atom": 0.6}, {"order": "spins opposed in none of the Cu–Cu pairs at 4.88 Å, half at 5.40 Å and half at 5.45 Å", "energy_meV_per_magnetic_atom": 0.6}, {"order": "spins opposed in 2/3 of the Cu–Cu pairs at 4.88 Å, all at 5.40 Å and half at 5.45 Å", "energy_meV_per_magnetic_atom": 0.6}]}, "structure": {"cell": {"a": 4.866, "b": 8.462, "c": 9.293, "beta": 90.56}, "sites": [["Cu", "4a", 0, 0.1689, 0], ["Pt", "4a", 0.0117, 0.4839, 0.2502], ["F", "4a", 0.1694, 0.3192, 0.126], ["F", "4a", 0.1749, 0.3539, 0.6291], ["F", "4a", 0.1897, 0.0118, 0.6285], ["F", "4a", 0.3437, 0.4842, 0.3739], ["F", "4a", 0.3451, 0.1738, 0.8738], ["F", "4a", 0.3576, 0.1467, 0.37]], "relaxed_in": "r²SCAN+U (U = 3 eV on Cu)", "starting_structure": "a calculated one from the Alexandria database"}, "ground_state": {"method": "r²SCAN+U", "program": "dft", "energy_above_hull_meV_per_atom": 0}, "notes_on_the_results": {"notes": ["By their coarse meshes of k-points, the list's energies can be several meV off.", "The lowest orders that were compared lie within 1 meV per magnetic atom of each other, so in this method the crystal would order only below about 10 K, if at all, unless other pairs of spins couple more strongly.", "The crystal's relaxation began in space group P-31c with 16 atoms in the primitive cell, and didn't keep that symmetry.", "This is the lowest state found from 13 collinear starts. The list's distances and energies, per Cu, are from rougher runs with fewer k-points, on the structure relaxed from parallel spins. With the full k-points, and relaxed only where that promised a gain, the best other state lies 0.6 meV per Cu higher. The list leaves out further states, from +0.8 up.", "The electrons with a U may settle in several states, and this is the lowest that a search found in this cell. The orbitals with a U have less symmetry than the starting structure, and the atoms were free to follow. A run that starts from free atoms' orbitals, with high parallel spins, ends instead in a metal. That lies 64 meV per atom above the lowest state that a search of the orbitals finds, with both on a starting guess that a learned potential had relaxed and DFT hadn't."]}}